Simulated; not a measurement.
{"fragment": "CHC(C)NH", "formula": "C3H2N", "face": "CoSi₂(110)", "about": "Part of a network of reactions for the thermal atomic layer deposition of CoSi2 on itself. The slab was cut from the crystal at rev-vdW-DF2's lattice (a = 5.349 Å), and is 7.6 Å thick, with its lowest 60% of atoms held and Co and Si outermost. In rev-vdW-DF2 its surface energy is 16% above that of the lowest face that was tried, (111), at chemical potentials midway between those of the film's equilibria with its two neighbouring solids. In rev-vdW-DF2's tests of this slab with Cl, CO and an adatom, a finer k-mesh than the energies' moved an energy of adsorption by up to 0.03 eV (1.8%), a wider cell (where the site was the same) by 0.02 eV (1.3%), and more held layers by 0.03 eV (1.8%), where the percentages are of those energies' mean size.", "method": "Plane-wave PAW DFT. rev-vdW-DF2 made the structures and vibrations, from starts that learned potentials proposed, and r²SCAN+rVV10, optB88-vdW and RPBE are single points on those structures. optB88-vdW is close kin to rev-vdW-DF2, so their agreement shows little, and RPBE has no dispersion, so it binds large fragments too weakly. A star marks what is adsorbed. Each fragment is alone in its cell on a clean face, where a film that grows is crowded and rough. Energies are electronic, with no zero-point energy unless they say so. The slab is Co30Si60, with its lowest 54 atoms held, in a cell of 1.21 nm² by 22.5 Å, with a dipole correction. Its k-mesh is 2×2 shifted for structures and 3×3 shifted for energies, which are extrapolated from a Gaussian smearing of 0.2 eV. Each energy had a search for lower electronic states. rev-vdW-DF2's also tested for a magnet, and the other methods have spin only where it found one. Free molecules and solids were relaxed in rev-vdW-DF2 too, in cells and meshes of their own, and each method has one cutoff for them and the slab. Atoms count as bonded within 1.22 times the sum of their covalent radii plus 0.1 Å, and hollows of different stacking aren't told apart. Wavenumbers are with the slab held still, so by the reduced mass the stretch of a bond to one of its atoms is too low, by up to about half where that atom is much the lighter.", "search": "The learned potential PET-MAD relaxed 112 starts, which were made by docking it at random sites. It then tried 64 changes to the lowest. Another learned potential relaxed 144 more starts. DFT relaxed 3 of the proposed structures.", "known_errors": ["Against 9 binding energies of H, O and small molecules on Ru, Rh and Ir, derived from measurements, the mean absolute error was 0.33 eV (29% of the mean size) in rev-vdW-DF2, 0.49 (43%) in r²SCAN+rVV10, 0.33 (29%) in optB88-vdW and 0.29 (25%) in RPBE. In rev-vdW-DF2, all of them were too strong. RPBE's error is mostly that of NH₃ and two alkanes, which it binds too weakly or not at all. In rev-vdW-DF2, 7 differences between them of over 0.2 eV (0.61 on average) were 25% off, and 100% had the right sign. So rev-vdW-DF2 missed our pass mark (0.2 eV and 25%, with differences under 50% off and 85% right in sign). Trends between faces are barely tested. No measured case had a halogen, a precursor or a large ligand, or was on Mo or a compound.", "A random 75 early fragments were searched again, about three times as hard and from another seed. In rev-vdW-DF2 that found a state over 0.1 eV lower (3% of a mean formation energy) in 6 of them, by at most 0.8 eV. The larger ones among them had had about 50 to 65 starts on PET-MAD, where later ones have 112."], "first_starts_that_became_something_else_on_PET-MAD": {"cyclo[C(NH)CCH]*": 15, "CHCCNH*": 2, "cyclo[C(C)CHNH]*": 2, "cyclo[C(CH)CNH]*": 2, "others": 2}, "formation_energy_eV": {"reaction": "3 CH4(g) + NH3(g) → CHC(C)NH* + 6.5 H2(g)", "rev-vdW-DF2": 3.65, "r²SCAN+rVV10": 4.0, "optB88-vdW": 3.6, "RPBE": 5.09, "range": "1.49 eV, 36% of their mean size (0.40 eV without RPBE)", "signs": "agree"}, "in_rev-vdW-DF2": {"bonded": "C to 2 Si; C to 1 Co and 1 Si; N to 1 Co and 1 Si", "bonds_to_the_slab_Å": {"C1–Si(s)": [1.86, 1.87], "C3–Si(s)": [1.85], "C3–Co(s)": [2.07], "N5–Si(s)": [1.83], "N5–Co(s)": [2.05]}, "own_bonds_Å": {"C1–C2": 1.37, "C2–C3": 1.48, "C3–H4": 1.1, "C2–N5": 1.48, "N5–H6": 1.03}, "bader_charge_e": -2.88, "bader_charges_e": {"C1": -1.33, "C2": 0.25, "C3": -0.89, "H4": 0.06, "N5": -1.36, "H6": 0.39}, "work_function_eV": {"clean": 5.09, "with_it": 4.75}, "d_band_centre_of_the_bonded_atoms_when_clean_eV": -1.17, "largest_move_of_a_slab_atom_Å": 0.26, "wavenumbers_cm-1": "273 320 369 413 490 539 566 598 655 681 792 853 1056 1077 1179 1425 2969 3344", "poses_and_their_eV_above_it_on_the_structures_mesh": [["C to 2 Si; C to 1 Co and 1 Si; N to 1 Co and 1 Si", 0.0], ["C to 1 Co and 1 Si; C to 2 Si; N to 1 Co and 1 Si", 0.04], ["C to 1 Co and 1 Si (×2); N to 2 Si", 0.07]], "structure_Å": "C1 0.00 0.00 0.94; C2 0.48 -1.24 1.26; C3 1.93 -1.54 1.29; H4 2.46 -1.48 2.25; N5 -0.47 -2.37 1.24; H6 -0.67 -2.75 2.18; Si(s) -1.58 0.06 -0.05; Si(s) 1.24 1.05 0.00; Co(s) 3.08 -0.36 0.04; Si(s) 2.52 -2.74 0.01; Co(s) -2.12 -2.18 0.04; Si(s) -0.19 -3.62 -0.06"}, "run_times": ["a search for a fragment's poses with the learned potential PET-MAD (96 atoms): 725 s on 16 vCPUs (Intel Xeon).", "relaxations with a learned potential, and not DFT (96 atoms): 20 s on one shared H100.", "rev-vdW-DF2 relaxation of a slab, 4 runs (90 to 96 atoms): 25 to 181 s each on 16 vCPUs (AMD EPYC, Intel Xeon).", "rev-vdW-DF2 single point on a slab, with a search for lower electronic states, 4 runs (90 to 96 atoms): 28 to 481 s each on 16 vCPUs (AMD EPYC, Intel Xeon).", "r²SCAN+rVV10 single point on a slab, with a search for lower electronic states, 2 runs (90 to 96 atoms): 139 to 234 s each on 16 vCPUs (AMD EPYC, Intel Xeon).", "optB88-vdW single point on a slab, with a search for lower electronic states, 2 runs (90 to 96 atoms): 46 to 63 s each on 16 vCPUs (AMD EPYC, Intel Xeon).", "RPBE single point on a slab, with a search for lower electronic states, 2 runs (90 to 96 atoms): 50 to 87 s each on 16 vCPUs (Intel Xeon).", "rev-vdW-DF2 force constants of an adsorbate by finite differences in the DFT code (96 atoms): 922 s on 16 vCPUs (Intel Xeon)."]}